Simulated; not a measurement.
{"formula": "RbHCl", "space_group": "P2_1/c", "property": "refractive index and optical absorption", "method": {"name": "r²SCAN+rVV10 by independent particles, moved to HSE06's gap, without excitons, local fields, phonons or spin–orbit coupling", "program": "dft", "known_error": "In our tests on 54 crystals with direct gaps over 1.2 eV, it missed the refractive index measured below the gap by 3% on average, while Abbe numbers were about a quarter too high, and absorption near the edge was often only half the measured."}, "notes": ["The onsets rest on HSE06's gap, which is too narrow in such halides, and leave out excitons, which lower a real edge and so take back part of that error. In our tests on five, that gap lay from 1.5 eV under the measured edge of absorption to 0.3 above it.", "The remaining notes are on the crystal's structure and ground state.", "The gap in r²SCAN+rVV10 is typically 20 to 30% too narrow, by our tests."], "values": {"refractive_index_at_long_wavelengths": 1.47, "electronic_permittivity": 2.16, "refractive_index_at_589_nm": 1.49, "refractive_index_at_589_nm_by_polarisation": {"at 41° from c": 1.48, "along b": 1.48, "at 39° from a": 1.5}, "birefringence_at_long_wavelengths": 0.018, "birefringence_at_589_nm": 0.019, "abbe_number": 49, "onset_of_direct_absorption_at_1_per_μm_eV": 6.65, "onset_above_band_gap_eV": 0.03, "onset_of_direct_absorption_at_10_per_μm_eV": 6.88, "direct_absorption_at_589_nm_per_μm": 0, "efficiency_of_an_ideal_solar_cell_0.5_μm_thick_by_direct_absorption_percent": 0.0}, "structure": {"cell": {"a": 8.511, "b": 4.586, "c": 9.183, "beta": 88.58}, "sites": [["Rb", "4e", 0.1924, 0.2471, 0.1214], ["H", "4e", 0.4695, 0.54, 0.979], ["Cl", "4e", 0.1889, 0.7471, 0.3699]], "relaxed_in": "r²SCAN+rVV10", "starting_structure": "a calculated one from the Alexandria database"}, "ground_state": {"method": "r²SCAN+rVV10", "program": "dft", "energy_above_hull_meV_per_atom": 55, "magnetic_order": "none"}, "notes_on_the_results": {"notes": ["Every transition is moved up by 0.77 eV, which makes the least direct gap 6.65 eV, as in HSE06. The band gap in HSE06 is 6.63 eV, and without phonons nothing is absorbed between the two.", "The transition across r²SCAN+rVV10's least direct gap, at Γ, is allowed: its Kane energy 2|p|²/m is 3.20 eV, as a mean over polarisations. That is summed over the 2 transitions within about 0.03 eV of the lowest.", "Some polarisation reaches 1 per μm at 6.65 eV, and at 6.79 eV all of them do, a spread of 0.13 eV. The first polarisation lies along b and the last at 3° from a, 90° apart.", "Up to 14 eV, the mean ε₂, smoothed by 0.1 eV, has peaks of 1.4 at 7.3 eV, 2.1 at 8.8 eV and 2.6 at 11.9 eV."]}, "run_times": {"this_property": ["HSE06 single point with band energies (12 atoms, 18 k-points, bands at 6 k-points): 12 s on 16 vCPUs (Intel Xeon).", "r²SCAN+rVV10 single point with independent-particle optics (12 atoms, 54 k-points, 103 bands, k·p interpolation between the k-points): 25 s on 4 vCPUs (AMD EPYC).", "r²SCAN+rVV10 single point with independent-particle optics (12 atoms, 54 k-points, 1 k-point for the optics, 40 empty bands): 33 s on 4 vCPUs (Intel Xeon).", "Together these used 7.1 vCPU-minutes."]}}